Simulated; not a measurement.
{"formula": "TiVS3", "space_group": "P2_1/m", "property": "orbital make-up of the electronic states", "method": {"name": "r²SCAN, with Löwdin's projections of the states", "program": "our DFT code", "known_error": "In our tests on 61 crystals, our DFT code and VASP agreed within 0.05 eV on a centre and 1 point on a share nine times in ten, but another choice of orbitals often changes a share by 10 to 60% of itself, and typically moves a centre by 0.1 eV, or by 0.3 for an early metal's d and 0.7 for a metal's p."}, "notes": ["Our DFT code projects the states on free atoms' orbitals, made orthogonal by Löwdin's method, and our own script averages over energy, so counts and shares are approximate.", "A shell's centre is the mean energy of the middle 80% of its filled states, over all its element's atoms, and its marks are the means around their 10% and 90% points. Its count includes its share of the bonds, so a formally empty shell has one too.", "Energies are from the Fermi level, and states are counted down to −17 eV. A shell may have gaps between its marks, so its centre is a mean and needn't be a level. Weight in a distant band can pull a mark far out, and the centre too.", "Densities of states are of both spins, and are converged to about 5%, except beside narrow peaks and in dips. Those at the Fermi level are averaged over about 0.1 eV, so beside a steep edge they take in its tail.", "The rest of the states lies in shells that aren't named, such as most elements' outer s, or in no orbital, as between the atoms. Most metals' empty p shells aren't projected on, so their neighbours' counts and shares take in part of that weight.", "The remaining notes are on the crystal's structure and ground state.", "Without a U, r²SCAN can turn an insulating sulfide or selenide with moments into a metal, as r²SCAN did GaV₄S₈ in our tests, though most such metals had no gap in HSE06 either.", "r²SCAN can give a metal moments that are too large, or that the real one lacks, and can choose the wrong order."], "values": {"filled_shells": {"Ti 3d": {"electrons_per_atom": 2.8, "centre_eV": -3.11, "lower_mark_eV": null, "upper_mark_eV": -0.3}, "V 3d": {"electrons_per_atom": 3.7, "centre_eV": -2.39, "lower_mark_eV": -6.1, "upper_mark_eV": -0.4}, "S 3p": {"electrons_per_atom": 4.6, "centre_eV": -4.01, "lower_mark_eV": -5.9, "upper_mark_eV": -2.3}}, "states_at_the_fermi_level_per_eV_per_atom": 0.25, "mean_states_per_eV_per_atom_in_ranges_from_the_fermi_level": {"−1.5 to 0 eV": 0.4, "−0.3 to 0 eV": 0.38, "0 to 0.3 eV": 0.37, "0 to 1.5 eV": 0.78}, "shares_at_the_fermi_level_percent": {"Ti 3d": 66, "V 3d": 19, "S 3p": 12, "the rest": 4}, "states_at_the_fermi_level_per_eV_per_atom_of_its_element": {"Ti 3d": 0.82, "V 3d": 0.23, "S 3p": 0.049}}, "structure": {"cell": {"a": 6.054, "b": 3.433, "c": 8.708, "beta": 103.97}, "sites": [["Ti", "2e", 0.2243, 0.25, 0.4926], ["V", "2e", 0.3828, 0.25, 0.8603], ["S", "2e", 0.5317, 0.25, 0.3367], ["S", "2e", 0.752, 0.25, 1.0023], ["S", "2e", 0.9875, 0.25, 0.6771]], "relaxed_in": "r²SCAN", "starting_structure": "a calculated one from the Alexandria database"}, "ground_state": {"method": "r²SCAN", "program": "our DFT code", "energy_above_hull_meV_per_atom": 52, "magnetic_order": "antiferromagnetic"}, "notes_on_the_results": {"notes": ["Part of Ti 3d lies far down, among the s bands, which pull its lower mark down to −8.0 eV, so that isn't given as a value.", "Within 1.5 eV of the Fermi level the density of states, per eV and atom and averaged over about 0.1 eV, is highest (1.08) at +1.00 eV. Within 1.5 eV of the Fermi level it is lowest (0.048) at −1.40 eV."]}, "run_times": {"this_property": ["Our DFT code, r²SCAN single point with density of states (20 atoms, 160 k-points, 912-point k-mesh for the density of states, spin-polarised): 93 s on 16 vCPUs (AMD EPYC)."]}}